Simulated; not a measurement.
{"formula": "Sr2Cu3O4Br2", "space_group": "I4/mmm", "property": "band gap", "method": {"name": "HSE06, without phonons or spin–orbit coupling", "program": "dft", "known_error": "In our tests on nine magnetic oxides of copper, HSE06's gap was always wider than the measured one, by 1.4 eV on average."}, "notes": ["The least direct gap is taken within one spin.", "Coordinates of k are in the reciprocal axes of the conventional cell.", "The remaining notes are on the crystal's structure and ground state.", "r²SCAN can choose the wrong magnetic order, or give one to a crystal that really has none."], "caution": "The crystal's structure or ground state is in some doubt; see the notes after the results.", "values": {"band_gap_eV": 2.39, "gap_type": "indirect", "valence_top_at": "zone-boundary point k = (0, 0, 1)", "conduction_bottom_at": "zone-boundary point k = (0.5, 0.5, 0.5)", "least_direct_gap_eV": 3.51, "least_direct_gap_at": "zone-boundary point k = (0.5, 0, 0.5)", "sizes_of_the_largest_moments_within_atomic_spheres_μB": {"Cu": 0.72}}, "structure": {"cell": {"a": 5.47, "c": 13.479}, "sites": [["Sr", "4e", 0, 0, 0.3705], ["Cu", "2a", 0, 0, 0], ["Cu", "4c", 0, 0.5, 0], ["O", "8h", 0.251, 0.251, 0], ["Br", "4d", 0, 0.5, 0.25]], "relaxed_in": "r²SCAN", "starting_structure": "a measured one from the Crystallography Open Database"}, "ground_state": {"method": "r²SCAN", "program": "dft", "energy_above_hull_meV_per_atom": 10, "band_gap_eV": 0.12, "magnetic_order": "ferrimagnetic", "kind_of_order_is_decided_in_this_method": false}, "notes_on_the_results": {"notes": ["Both edges belong to the majority spin.", "The remaining notes are on the crystal's structure and ground state.", "The magnetic order is undecided, since the lowest states are too close to rank with confidence."]}, "run_times": {"this_property": ["HSE06 single point with band energies (11 atoms, 32 k-points, bands at 3 k-points, spin-polarised): 35 s on 16 vCPUs (AMD EPYC)."]}}